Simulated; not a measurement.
{"formula": "SnTe3O8", "space_group": "Ia-3", "property": "relaxed structure and formation energy", "method": {"name": "r²SCAN", "program": "our DFT code", "known_error": "On oxides and halides in our tests, it missed measured formation enthalpies by 0.07 eV per atom and volumes by 1% on average. Its competing phases and elements may have used one too. Put on one zero, their energies agreed within 0.13 meV per atom in nine of ten, but about one magnetic run in fifty ended in another state."}, "notes": ["A learned potential took the relaxation's first steps, and DFT finished it. No distortion of lower symmetry was looked for, except any that an order of spins or orbitals brings, so the crystal may be unstable against one.", "The values with spin–orbit coupling rest on a further run, with no atom moved. All the others leave it out. In our tests on six compounds, our DFT code and VASP differed by 0.01 eV per atom on average in the coupling's effect on the formation energy.", "The hull is built from a list of measured and predicted phases of these elements, in the same method. Most of those were relaxed by a learned potential and then loosely by DFT, which in a few left the potential's cell as it was.", "A label such as O1 counts that element's sites, in the structure's order.", "Our list of phases has no other structure of this formula, so none was compared.", "The gap in r²SCAN is typically 20 to 30% too narrow, by our tests."], "structure": {"cell": {"a": 11.256}, "sites": [["Sn", "8a", 0, 0, 0], ["Te", "24d", 0.2024, 0, 0.25], ["O", "16c", 0.1662, 0.1662, 0.1662], ["O", "48e", 0.0674, 0.1391, 0.5966]], "relaxed_in": "r²SCAN", "before_relaxation": {"source": "a measured one from the Crystallography Open Database", "space_group": "Ia-3", "cell": {"a": 11.144}, "sites": [["Sn", "8a", 0, 0, 0], ["Te", "24d", 0.2058, 0, 0.25], ["O", "16c", 0.167, 0.167, 0.167], ["O", "48e", 0.066, 0.137, 0.601]]}}, "values": {"formation_energy_eV_per_atom": -1.276, "energy_above_hull_meV_per_atom": 0, "cohesive_energy_eV_per_atom": 4.01, "band_gap_eV": 3.84, "gap_is_direct": true, "least_direct_gap_eV": 3.84, "density_g_per_cm3": 5.86, "volume_Å3_per_atom": 14.86, "magnetic_order": "none", "formation_energy_with_spin_orbit_eV_per_atom": -1.26, "band_gap_with_spin_orbit_eV": 3.79, "least_direct_gap_with_spin_orbit_eV": 3.79, "dimensions_of_bonding": 3, "is_polar": false, "nearest_neighbours_Å": {"Te–O": 1.88, "Sn–O": 2.05}, "neighbours": {"Sn": "6 O at 2.05 Å [SnO₆ octahedron, angles 86 to 94°]", "Te": "4 O (2 at 1.88 and 2 at 2.13 Å, the nearest two 102° apart)", "O1": "3 Te at 2.13 Å", "O2": "1 Te at 1.88 Å and 1 Sn at 2.05 Å (Te–O–Sn 134°)"}, "lowest_mixture_of_other_formulas": [{"formula": "TeO2", "space_group": "P4_32_12", "share_of_atoms": 0.75, "formation_energy_eV_per_atom": -1.056, "structure_is_from": "the Materials Project"}, {"formula": "SnO2", "space_group": "P4_2/mnm", "share_of_atoms": 0.25, "formation_energy_eV_per_atom": -1.869, "structure_is_from": "the Materials Project"}], "energy_above_that_mixture_meV_per_atom": -17}, "measured": ["Measured at an unlisted temperature: a = 11.144 Å (Meunier and Galy, Acta Crystallographica B 27, 602, 1971; COD 2106052). The relaxed volume is 3.0% larger. In the measured cell, the relaxed fractional coordinates put every atom within 0.06 Å of its measured place.", "Measured: density 6.02 g/cm³ (cubic, experimental density).", "Measured: density 6.04 g/cm³ (cubic, calculated from lattice parameter, X-ray density).", "Measured: formation enthalpy -1613.7 kJ/mol (cubic, 296 K, Knudsen effusion mass spectrometry).", "Measured: formation enthalpy -1.3937 eV/atom (cubic, 296 K, Knudsen effusion mass spectrometry).", "Measured: formation enthalpy -1613.7 kJ/mol, or -1.3937 eV/atom (cubic, 296 K, Knudsen effusion mass spectrometry).", "Measured: volume 14.42 Å³/atom (diffraction)."], "notes_on_the_results": {"notes": ["Through its 6 O, Sn shares corners with 6 Te. Through its 4 O, Te shares corners with 2 Sn and 4 Te (Te–O–Te 118°).", "The formation energy is relative to grey Sn, trigonal Te and O₂ molecules.", "The relaxed crystal is itself among the listed phases, one from the Materials Project, and the Materials Project or the COD lists a sample in its space group.", "No moments survive from a start with parallel spins.", "The band gap is direct, at H."]}, "run_times": {"relaxation_and_ground_state": ["The learned potential PET-MAD, first guess at the structure, which DFT may not use (48 atoms): 12 s on 4 vCPUs (AMD EPYC).", "Our DFT code, r²SCAN single point, 2 runs (48 atoms): 11 s (4×4×4 k-mesh) and 15 s (3×3×3 k-mesh, spin-polarised) on 16 vCPUs (AMD EPYC).", "Our DFT code, r²SCAN single point (48 atoms, 2×2×2 k-mesh): 14 s on 4 vCPUs (AMD EPYC).", "Our DFT code, r²SCAN relaxation (48 atoms, 3×3×3 k-mesh, 7 steps): 13 s on 16 vCPUs (AMD EPYC).", "Our DFT code, r²SCAN single point with band energies, 3 runs (48 atoms, 3×3×3 k-mesh): from 15 s (bands at 13 k-points) to 21 s (bands at 19 k-points) on 16 vCPUs (AMD EPYC), summing to 56 s.", "Our DFT code, r²SCAN+SOC single point with band energies (48 atoms, 2×2×2 k-mesh, bands at 6 k-points): 36 s on 16 vCPUs (AMD EPYC).", "Together these used 37 vCPU-minutes."]}}